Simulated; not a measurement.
{"formula": "LiInSi2O6", "space_group": "C2/c", "property": "effective masses", "method": {"name": "r²SCAN without spin–orbit coupling or phonons, as the bare bands' conductivity masses, averaged over each edge's carriers at 300 K", "program": "The DFT code and BoltzTraP2 26.3.1", "known_error": "We have no test on bands as narrow as its holes', whose masses depend strongly on the functional, and whose real carriers often hop as small polarons, while in our tests the electrons' masses of 12 semiconductors were 8% off HSE06's."}, "notes": ["A carrier's mass is the harmonic mean over directions.", "The distance to the next band is the least at one k-point, among the states within 0.1 eV of the edge.", "Coordinates of k are in the reciprocal axes of the conventional cell.", "The remaining notes are on the crystal's structure and ground state.", "The gap in r²SCAN is typically 20 to 30% too narrow, by our tests."], "values": {"electron_mass_mₑ": 0.48, "electron_masses_by_direction_mₑ": {"along a": 0.45, "along b": 0.47, "normal to the ab plane": 0.52}, "electron_density_of_states_mass_mₑ": 0.47, "effective_density_of_conduction_states_at_300_K_per_cm3": 8.2e+18, "conduction_bottom_at": "Γ", "distance_to_the_next_conduction_band_eV": 2.73, "hole_mass_mₑ": 5.1, "hole_masses_by_direction_mₑ": {"along b": 3.5, "at 17° from [10−1]": 4.9, "at 17° from [101]": 9.6}, "hole_density_of_states_mass_mₑ": 7.5, "effective_density_of_valence_states_at_300_K_per_cm3": 5.2e+20, "valence_top_at": "near k = (0, 0.55, 0)", "distance_to_the_next_valence_band_eV": 0.02}, "structure": {"cell": {"a": 9.813, "b": 9.103, "c": 5.392, "beta": 110.57}, "sites": [["Li", "4e", 0, 0.242, 0.25], ["In", "4e", 0, 0.8918, 0.25], ["Si", "8f", 0.1979, 0.4151, 0.7192], ["O", "8f", 0.1229, 0.083, 0.1641], ["O", "8f", 0.1267, 0.2569, 0.6304], ["O", "8f", 0.1466, 0.4805, 0.9554]], "relaxed_in": "r²SCAN", "starting_structure": "a measured one from the Crystallography Open Database"}, "ground_state": {"method": "r²SCAN", "program": "dft", "energy_above_hull_meV_per_atom": 0, "magnetic_order": "none"}, "run_times": {"this_property": ["r²SCAN single point with band energies, 5 runs (20 atoms, 45 k-points): from 9 s (bands at 84 k-points) to 16 s (bands at 320 k-points) on 16 vCPUs (AMD EPYC), summing to 66 s.", "r²SCAN single point with band energies (20 atoms, 45 k-points, bands at 1 k-point): 10 s on 4 vCPUs (AMD EPYC).", "BoltzTraP2, band interpolation and Boltzmann transport (20 atoms, 7 bands, 539 irreducible k-points): 9 s on 4 vCPUs (AMD EPYC).", "Together these used 19 vCPU-minutes."]}}